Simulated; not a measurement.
{"formula": "Ag6SnF12", "space_group": "R-3", "property": "orbital make-up of the electronic states", "method": {"name": "r²SCAN, with Löwdin's projections of the states", "program": "our DFT code", "known_error": "In our tests on 61 crystals, our DFT code and VASP agreed within 0.05 eV on a centre and 1 point on a share nine times in ten, but another choice of orbitals often changes a share by 10 to 60% of itself, and typically moves a centre by 0.1 eV, or by 0.3 for an early metal's d and 0.7 for a metal's p."}, "notes": ["Our DFT code projects the states on free atoms' orbitals, made orthogonal by Löwdin's method, and our own script averages over energy, so counts and shares are approximate.", "A shell's centre is the mean energy of the middle 80% of its filled states, over all its element's atoms, and its marks are the means around their 10% and 90% points. Its count includes its share of the bonds, so a formally empty shell has one too.", "What a shell has below the lowest energy that is counted, as in the 2s bands of N, O and F, is left out, so its count can be short.", "Energies are from the Fermi level, and states are counted down to −12 eV, or −17 for Sn 5s. A shell may have gaps between its marks, so its centre is a mean and needn't be a level. Weight in a distant band can pull a mark far out, and the centre too.", "Densities of states are of both spins, and are converged to about 5%, except beside narrow peaks and in dips. Those at the Fermi level are averaged over about 0.1 eV, so beside a steep edge they take in its tail.", "The rest of the states lies in shells that aren't named, such as most elements' outer s, or in no orbital, as between the atoms. Most metals' empty p shells aren't projected on, so their neighbours' counts and shares take in part of that weight.", "These states are calculated without spin–orbit coupling, which would split Sn 5p.", "The remaining notes are on the crystal's structure and ground state.", "Without a U, r²SCAN can turn an insulating oxide or halide with moments into a metal.", "r²SCAN can give a metal moments that are too large, or that the real one lacks, and can choose the wrong order."], "values": {"filled_shells": {"Ag 4d": {"electrons_per_atom": 9.7, "centre_eV": -1.7, "lower_mark_eV": -4.0, "upper_mark_eV": -0.7}, "Sn 5s": {"electrons_per_atom": 0.5, "centre_eV": -8.33, "lower_mark_eV": -8.4, "upper_mark_eV": -7.0}, "Sn 5p": {"electrons_per_atom": 0.7, "centre_eV": -5.97, "lower_mark_eV": -6.4, "upper_mark_eV": -3.9}, "F 2p": {"electrons_per_atom": 5.7, "centre_eV": -4.39, "lower_mark_eV": -5.8, "upper_mark_eV": -2.3}}, "states_at_the_fermi_level_per_eV_per_atom": 0.44, "mean_states_per_eV_per_atom_in_ranges_from_the_fermi_level": {"−1.5 to 0 eV": 0.93, "−0.3 to 0 eV": 0.41, "0 to 0.3 eV": 0.34, "0 to 1.5 eV": 0.069}, "shares_at_the_fermi_level_percent": {"Ag 4d": 68, "F 2p": 27, "the rest": 4}, "states_at_the_fermi_level_per_eV_per_atom_of_its_element": {"Ag 4d": 0.94, "Sn 5s": 0.012, "Sn 5p": 0.009, "F 2p": 0.19}}, "structure": {"cell": {"a": 10.101, "c": 9.754}, "sites": [["Ag", "18f", 0.0389, 0.2474, 0.6463], ["Sn", "3a", 0, 0, 0], ["F", "18f", 0.0194, 0.2312, 0.3974], ["F", "18f", 0.0547, 0.1826, 0.8866]], "relaxed_in": "r²SCAN", "starting_structure": "a calculated one from the Open Quantum Materials Database"}, "ground_state": {"method": "r²SCAN", "program": "our DFT code", "energy_above_hull_meV_per_atom": 5, "magnetic_order": "ferromagnetic"}, "notes_on_the_results": {"notes": ["Within 1.5 eV of the Fermi level the density of states, per eV and atom and averaged over about 0.1 eV, is highest (2.68) at the lower end of that range. Unaveraged, it is under 0.002, as in a gap or a very light band, from about +0.32 to +1.67 eV.", "The remaining notes are on the crystal's structure and ground state.", "The ground state's Fermi level lies about 0.3 eV below a gap of about 1.3 eV, with 2 holes between them for every 19 atoms."]}, "run_times": {"this_property": ["Our DFT code, r²SCAN single point with density of states (19 atoms, 6×6×6 k-mesh, 10×10×10 k-mesh for the density of states, spin-polarised): 86 s on 16 vCPUs (AMD EPYC)."]}}